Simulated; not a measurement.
{"formula": "Mn2RhSe4", "space_group": "Cm", "property": "band gap", "method": {"name": "HSE06, without phonons or spin–orbit coupling", "program": "dft", "known_error": "In our tests HSE06 left no gap in two magnets that are measured to have one of about 1 eV or more."}, "notes": ["The calculation keeps the crystal's symmetry, so it could miss a gap that needs orbitals or charges to order, or atoms to pair.", "The remaining notes are on the crystal's structure and ground state.", "Without a U, r²SCAN can turn an insulating sulfide or selenide with moments into a metal, as r²SCAN did GaV₄S₈ in our tests, though most such metals had no gap in HSE06 either.", "r²SCAN can give a metal moments that are too large, or that the real one lacks, and can choose the wrong order."], "caution": "The crystal's structure or ground state is in some doubt; see the notes after the results.", "values": {"band_gap_eV": 0.0}, "structure": {"cell": {"a": 13.415, "b": 3.702, "c": 6.446, "beta": 118.46}, "sites": [["Mn", "2a", 0, 0, 0], ["Mn", "2a", 0.2555, 0, 0.2825], ["Rh", "2a", 0.5129, 0, 0.5495], ["Se", "2a", 0.1311, 0, 0.8099], ["Se", "2a", 0.3842, 0, 0.731], ["Se", "2a", 0.6193, 0, 0.3087], ["Se", "2a", 0.894, 0, 0.2593]], "relaxed_in": "r²SCAN", "starting_structure": "a calculated one from the Open Quantum Materials Database"}, "ground_state": {"method": "r²SCAN", "program": "dft", "energy_above_hull_meV_per_atom": 67, "band_gap_eV": 0.0, "magnetic_order": "antiferromagnetic"}, "notes_on_the_results": {"notes": ["The remaining notes are on the crystal's structure and ground state.", "In its magnetic order, a distortion strains the crystal by up to 0.5% and shifts atoms by up to 0.03 Å, which is averaged out in the structure that is given."]}, "run_times": {"this_property": ["HSE06 single point with band energies, 2 runs (14 atoms, 4×4×4 k-mesh, bands at 8 k-points, spin-polarised): 12 min each on 32 vCPUs (AMD EPYC).", "PBEsol+U single point, 2 runs (14 atoms, 12 k-points, spin-polarised): 13 to 15 s each on 4 vCPUs (AMD EPYC).", "PBEsol+U search for the lowest filling of the orbitals (14 atoms, 12 k-points, spin-polarised, light settings): 17 s on 4 vCPUs (AMD EPYC).", "Together these used 13 vCPU-hours."]}}